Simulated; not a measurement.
{"formula": "TlInSnBr6", "space_group": "P312", "property": "Mössbauer parameters", "of": {"nucleus": "119Sn"}, "method": {"name": "r²SCAN+rVV10", "program": "dft", "known_error": "In our tests its isomer shifts missed 27 measured ones by 0.12 mm/s on average, and its splittings were typically a quarter off, and too large for tin(II)."}, "notes": ["The parameters are for atoms at rest. Velocities are for the γ ray of 23.87 keV. The splitting has the sign of eQVzz, for the excited level's tabulated quadrupole moment Q of −132 mb (Stone, IAEA, INDC(NDS)-0833, 2021).", "The isomer shift is against CaSnO₃ or SnO₂, from the density at the nucleus by a straight line that is fitted to the measured shifts of 27 sites. How well it ranks similar crystals hasn't been tested.", "Spin–orbit coupling is left out, which can move the gradients at and beside Tl, In and Sn. In our tests it moved some heavy elements' by next to nothing, and Bi's in Bi₂Se₃ by over half.", "The remaining notes are on the crystal's structure and ground state.", "Without spin–orbit coupling, the gap in r²SCAN+rVV10 of a halide of Tl or Pb is typically about 10% too narrow.", "With spin–orbit coupling a gap in r²SCAN+rVV10 is usually too narrow, so it needn't be nearer the real one than the gap without."], "structure": {"cell": {"a": 7.356, "c": 6.828}, "sites": [["Tl", "1a", 0, 0, 0], ["In", "1d", "1/3", "2/3", 0.5], ["Sn", "1f", "2/3", "1/3", 0.5], ["Br", "6l", 0.029, 0.381, 0.2663]], "relaxed_in": "r²SCAN+rVV10", "starting_structure": "a calculated one from the Alexandria database"}, "values": {"sites": {"Sn": {"isomer_shift_mm_per_s": 4.27, "quadrupole_splitting_mm_per_s": -0.13, "Vzz_1e21_V_per_m2": 1.6, "asymmetry": 0, "Vzz_axis": "along c"}}}, "ground_state": {"method": "r²SCAN+rVV10", "program": "dft", "energy_above_hull_meV_per_atom": 53, "magnetic_order": "none"}, "notes_on_the_results": {"notes": ["By Löwdin's projections, Sn's valence shell holds 1.97 s and 1.42 p electrons, of which the p orbital along the axis of Vzz holds 0.46 electrons, and the two across it 0.48 each on average. These counts move charge from anions to cations, so they compare only between sites with like neighbours, and to about 0.03 electron. In our tests an imbalance of under 0.2 electron followed the gradient poorly. In a few test crystals an s electron was worth about +3.6 mm/s of shift, and a p electron −0.4."]}, "run_times": {"this_property": ["r²SCAN+rVV10 single point with electric field gradients (9 atoms, 150 k-points): 27 s on 4 vCPUs (Intel Xeon).", "r²SCAN+rVV10 single point (9 atoms, 150 k-points): 13 s on 4 vCPUs (AMD EPYC).", "Together these used 2.7 vCPU-minutes."]}}